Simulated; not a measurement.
{"material": "A free film of polar orthorhombic (Pca2₁) ZrO2 with (011) faces, 8 layers of cations thick, in a 1×2 cell, at its crystal's own lattice, with 3 × (F⁻ added on the polarisation's positive face and O replaced by F on its negative one) in the cell", "series": ["A free film of polar orthorhombic (Pca2₁) ZrO2 with (011) faces, 8 layers of cations thick, in a 1×2 cell, at its crystal's own lattice. What changes is what cancels the polarisation's bound charge.", "A free film of a compound in the phase polar orthorhombic (Pca2₁) with (011) faces, 8 layers of cations thick, in a 1×2 cell, at its crystal's own lattice, with 3 × (F⁻ added on the polarisation's positive face and O replaced by F on its negative one) in the cell. What changes is the compound.", "A free film of polar orthorhombic (Pca2₁) ZrO2 with (011) faces, 8 layers of cations thick, in a 1×2 cell, at its crystal's own lattice, with n × (F⁻ added on the polarisation's positive face and O replaced by F on its negative one) in the cell. What changes is the number n."], "method": "Plane-wave PAW DFT in VASP 6.6.1, with static nuclei and a 600 eV cutoff, on a neutral periodic film of Zr32O61F6 with 14 Å of vacuum and a dipole correction. It was cut from the crystal's r²SCAN+rVV10 structure (indexed on a cell of 5.273, 5.062 and 5.085 Å at 90.0°, 90.0° and 90.0°), with a face of 5.273 × 14.350 Å at 90.0°. Energies are on a 2×1 k-mesh that is shifted off Γ. Levels are on a 2×1 one with Γ, which can miss a band's edge, and so are HSE06's energies, as differences from r²SCAN+rVV10's. One-shot HSE06 is HSE06's energy and levels on r²SCAN+rVV10's orbitals, without self-consistency. There is no vibrational energy, substrate or electrode. The learned potential PET-MAD, with an electrostatic term of ours, relaxed 1221 arrangements of a face on 1 cut of the crystal, with the inside held, and then 48 whole films. It also relaxed 2 starts made from the forms that like films take at another thickness or strain, in a smaller cell or in a like compound. With steps from PET-MAD, r²SCAN+rVV10 relaxed 8 structures, and this is the lowest that keeps the phase. The others ended +0.41, +0.47, +0.47, +0.53, +1.12, +1.24 and +1.53 eV from it. No larger cell was searched, and no other phase unless this film or a like one fell into it. Its cations were cut only as they can be in the face's smallest cell. Every atom was free, with no symmetry. The other functionals' values are single points on that structure and on its crystal's. By our own marks, a film keeps its phase if at most a twentieth of its middle layers' bonds break, as few are new, and as vectors they lie within 0.35 Å of the crystal's on average. A bond that moves by over 1.2 Å counts as broken.", "known_errors": ["We have no measured energy for this sort of ending.", "The crystals' ionisation energies in HSE06, one-shot or self-consistent, against 9 from photoemission on oxides and GaN: 7% off on average (our mark is 10%), and 3 are too large in size; the changes between them are 71% off (mark 50%), and 24 of 27 go the right way. This missed our marks.", "A search with twice the effort, from another seed, found a lower form, by over 0.02 J/m², in 3 of 34 films with an ending or moved ions that keep their phase. The largest gain was 0.09 J/m², or 8% of their mean surface energy.", "The records give the forms so found, but a film with no such start may have missed as much.", "In PBEsol, Quantum ESPRESSO's energies for each area differ from VASP's by 1.1% on average, in 82 of our bare films.", "On average over the 319 of our bare ZrO2 films that had both, one-shot HSE06 differs from self-consistent HSE06 by 0.2% in the energy for each area, +0.05 eV (+0.6%) in the ionisation energy and +0.12 eV (+2.4%) in the gap."], "doubts": ["Some of these results are doubtful; see the notes after them."], "thickness_at_the_crystal's_density_nm": 1.43, "r²SCAN+rVV10_phase": "Of the 162 bonds that its middle has as cut, it has broken 6, and it has made 5 new. As vectors they lie 0.26 Å from the crystal's. The coordination there is 6.8. So it keeps its phase.", "energies": {"about": "The film's energy over that of its crystal and the gases, for the area of its two faces, so it's their mean. The cell takes up 6 HF and gives off 3 H2O, as free molecules at 0 K.", "excess_energy_J_per_m2": {"r²SCAN+rVV10": 0.806, "r²SCAN": 0.599, "PBEsol": 0.578, "LDA": 0.725, "one-shot HSE06": 0.556, "spread_as_percent_of_the_main_value": 31}, "the_compound's_usual_phase": "monoclinic (P2₁/c)", "the_film's_energy_over_that_phase's_crystal_and_the_gases_meV_per_cation": {"r²SCAN+rVV10": 272.8, "r²SCAN": 226.8, "PBEsol": 222.8, "LDA": 254.0, "one-shot HSE06": 226.6}, "its_own_crystal's_part_of_that_meV_per_cation": {"r²SCAN+rVV10": 34.8, "r²SCAN": 50.0, "PBEsol": 52.3, "LDA": 40.1, "one-shot HSE06": 62.4}, "energy_of_the_change_from_the_bare_film_eV": {"for": "each pair of charges", "r²SCAN+rVV10": -3.561, "r²SCAN": -3.436, "PBEsol": -3.134, "LDA": -3.392, "one-shot HSE06": -3.183, "methods_agree_on_the_sign": "yes"}}, "r²SCAN+rVV10_stress": {"about": "The film's stress beyond its crystal's, as the mean of its two faces. It's positive where a face would shrink, and x is along the cell's first axis.", "excess_stress_N_per_m": {"xx": -0.48, "yy": 3.81, "xy": -0.18}}, "r²SCAN+rVV10_polarisation": {"the_crystal's_bound_charge_by_formal_charges": "1.82 e on each face of the cell (39 μC/cm²), positive on the bottom", "opposite_charge_of_the_moved_ions_e": 3}, "levels_eV": {"the_top's_vacuum_over_the_bottom's": {"r²SCAN+rVV10": -0.25, "r²SCAN": -0.25, "PBEsol": -0.22, "LDA": -0.22}, "about_the_edges": "Against the vacuum beside each face. The film's own edges are its last filled and first empty levels, wherever in the film they lie. The crystal's edges are those of the bulk, placed by the mean potential at the middle layers' cations, so they leave out surface states and confinement.", "the_film's_own_edges": {"r²SCAN+rVV10": {"top": {"ionisation_energy": 6.94, "electron_affinity": 3.04}, "bottom": {"ionisation_energy": 7.2, "electron_affinity": 3.3}, "gap": 3.9}, "one-shot HSE06": {"top": {"ionisation_energy": 7.66, "electron_affinity": 2.59}, "bottom": {"ionisation_energy": 7.91, "electron_affinity": 2.84}, "gap": 5.07}}, "the_crystal's_edges": {"r²SCAN+rVV10": {"top": {"ionisation_energy": 7.18, "electron_affinity": 2.79}, "bottom": {"ionisation_energy": 7.43, "electron_affinity": 3.05}, "gap": 4.38}, "one-shot HSE06": {"top": {"ionisation_energy": 7.92, "electron_affinity": 2.32}, "bottom": {"ionisation_energy": 8.18, "electron_affinity": 2.57}, "gap": 5.61}}, "change_in_the_crystal's_ionisation_energy_from_the_bare_film_as_the_faces'_mean": {"r²SCAN+rVV10": 1.11, "one-shot HSE06": 1.11, "methods_agree_on_the_sign": "yes"}}, "r²SCAN+rVV10_structure": {"about": "Coordinations are Hoppe's effective ones, with their weighted bond lengths. An anion's charge is Bader's, with its hydrogens'. A face's anions are those down to 1.2 Å under its outer layer of cations.", "space_group_within_0.05_A": "P1", "its_cut_leaves_two_like_faces": false, "the_crystal": {"coordination": 6.8, "bond_A": 2.148, "bader_charge_e": 2.68, "anions": ["8 O on 3 cations at 2.12 Å, -1.33 e", "8 O on 4 cations at 2.19 Å, -1.35 e"]}, "layers_of_cations_from_the_top": {"coordination": [5.3, 6.5, 6.6, 6.9, 6.9, 6.7, 6.8, 5.4], "bond_A": [2.064, 2.141, 2.149, 2.159, 2.164, 2.153, 2.147, 2.079], "bader_charge_e": [2.65, 2.68, 2.67, 2.68, 2.68, 2.68, 2.68, 2.64]}, "spacings_between_them_A": [1.686, 1.827, 1.776, 1.765, 1.733, 1.9, 1.541], "their_changes_from_the_crystal's_percent": [-6.0, 1.9, -1.0, -1.6, -3.4, 5.9, -14.1], "each_face's_anions_and_any_foreign_ones_inside": {"top": ["1 F on 1 cation at 1.92 Å, -0.70 e", "2 F on 2 cations at 2.20 Å, -0.78 e", "1 O on 2 cations at 2.03 Å, -1.32 e", "6 O on 3 cations at 2.11 Å, -1.31 e"], "bottom": ["1 F on 1 cation at 1.92 Å, -0.71 e", "2 F on 2 cations at 2.18 Å, -0.79 e", "1 O on 2 cations at 2.00 Å, -1.25 e", "6 O on 3 cations at 2.12 Å, -1.30 e"]}, "cell_A": [[5.273, 0.0, 0.0], [0.0, 14.35, 0.0], [0.0, 0.0, 30.3]], "fractional_positions": {"F": "0.5389 0.6134 0.7684; 0.3888 0.4705 0.7214; 0.8575 0.4330 0.7079; 0.6794 0.8048 0.3007; 0.3986 0.4300 0.2886; 0.0615 0.9847 0.2316", "O": "0.5229 0.9828 0.7251; 0.2587 0.7519 0.7109; 0.2801 0.2410 0.7083; 0.7325 0.7360 0.6992; 0.7483 0.2223 0.6992; 0.1261 0.6040 0.6701; 0.1331 0.0952 0.6677; 0.2171 0.8829 0.6527; 0.6347 0.5684 0.6524; 0.2279 0.3727 0.6503; 0.6416 0.0693 0.6442; 0.7345 0.8695 0.6422; 0.7351 0.3527 0.6390; 0.3778 0.7342 0.6147; 0.3730 0.2292 0.6096; 0.8743 0.6928 0.5944; 0.2613 0.5041 0.5928; 0.8823 0.1899 0.5908; 0.2615 0.0067 0.5880; 0.7601 0.4835 0.5823; 0.7599 0.9819 0.5746; 0.1103 0.8525 0.5578; 0.1252 0.3579 0.5501; 0.6111 0.8018 0.5346; 0.2359 0.6321 0.5331; 0.6266 0.3163 0.5327; 0.2551 0.1327 0.5295; 0.7397 0.6104 0.5235; 0.7450 0.1099 0.5184; 0.4062 0.9636 0.5059; 0.3744 0.4829 0.4940; 0.9112 0.9026 0.4780; 0.8700 0.4481 0.4744; 0.2455 0.2570 0.4719; 0.2680 0.7566 0.4717; 0.7612 0.2351 0.4618; 0.7517 0.7312 0.4612; 0.1034 0.0680 0.4547; 0.1271 0.6096 0.4341; 0.6032 0.0137 0.4296; 0.2557 0.3858 0.4156; 0.6155 0.5667 0.4136; 0.2476 0.8797 0.4090; 0.7388 0.3620 0.4050; 0.3837 0.1814 0.3997; 0.7539 0.8557 0.3976; 0.8811 0.1353 0.3780; 0.8551 0.6881 0.3615; 0.3230 0.7329 0.3591; 0.2363 0.5102 0.3544; 0.2532 0.0101 0.3510; 0.1235 0.3057 0.3457; 0.7618 0.4829 0.3436; 0.7316 0.9856 0.3369; 0.6252 0.2669 0.3267; 0.1688 0.8645 0.3030; 0.2375 0.1452 0.2943; 0.2747 0.6239 0.2885; 0.7935 0.6141 0.2860; 0.7635 0.1250 0.2832; 0.9428 0.3786 0.2637", "Zr": "0.4624 0.6266 0.7068; 0.4781 0.1120 0.6984; 0.5033 0.8549 0.6972; 0.5221 0.3460 0.6957; 0.0186 0.7446 0.6512; 0.0265 0.2396 0.6496; 0.9646 0.4884 0.6429; 0.9716 0.9892 0.6318; 0.4596 0.3708 0.5867; 0.5315 0.6180 0.5854; 0.4634 0.8715 0.5840; 0.5370 0.1160 0.5783; 0.0316 0.5010 0.5302; 0.9654 0.7427 0.5246; 0.9728 0.2382 0.5231; 0.0412 0.9970 0.5221; 0.4704 0.6222 0.4706; 0.5321 0.3651 0.4664; 0.4663 0.1219 0.4663; 0.5410 0.8695 0.4635; 0.0311 0.7532 0.4148; 0.0352 0.2476 0.4105; 0.9619 0.4941 0.4082; 0.9579 0.9932 0.4046; 0.4651 0.3794 0.3556; 0.4576 0.8807 0.3492; 0.5286 0.1228 0.3423; 0.5396 0.6109 0.3400; 0.0385 0.7291 0.3060; 0.0305 0.4987 0.2935; 0.9549 0.2530 0.2923; 0.0257 0.0231 0.2920"}}, "notes_on_the_results": {"doubts": ["By formal charges, the crystal's polarisation and any moved ions leave over 11 μC/cm² on each face. So its energy and stress include those of the field and the changed polarisation throughout it, and aren't its faces' own.", "The bare film that its change counts from is only metastable, 0.37 J/m² over one that has left the phase, in r²SCAN+rVV10.", "It seems to have split into two opposed polar domains, so no shift is given."]}, "run_times": ["a crystal's r²SCAN+rVV10 relaxation in VASP, with steps from PET-MAD, 10 runs (12 to 24 atoms): 274 to 1,537 s each on 16 vCPUs (AMD EPYC, Intel Xeon).", "a search of the faces with the learned potential PET-MAD, 5 runs (48 to 99 atoms): 338 to 816 s each on 16 vCPUs (AMD EPYC, Intel Xeon).", "a film's r²SCAN+rVV10 relaxation in VASP, with steps from PET-MAD, 8 runs (99 atoms): 1,288 to 2,932 s each on 32 vCPUs (AMD EPYC, Intel Xeon).", "relaxations with the learned potential PET-MAD, 3 runs (48 to 99 atoms): 53 to 112 s each on 8 vCPUs (AMD EPYC, Intel Xeon).", "a film's single points in VASP, in r²SCAN+rVV10, r²SCAN, PBEsol and the LDA, with Bader's charges by critic2 (99 atoms): 3,228 s on 32 vCPUs (AMD EPYC).", "a film's one-shot HSE06 single point in VASP, after one in r²SCAN+rVV10 (99 atoms): 2,055 s on 32 vCPUs (Intel Xeon).", "a crystal's single points in VASP, in r²SCAN+rVV10, r²SCAN, PBEsol and the LDA, with Bader's charges by critic2, 3 runs (12 to 24 atoms): 179 to 378 s each on 16 vCPUs (AMD EPYC).", "a crystal's one-shot HSE06 single point in VASP, after one in r²SCAN+rVV10 (24 atoms): 203 s on 16 vCPUs (AMD EPYC).", "a crystal's one-shot HSE06 single point in VASP, after one in r²SCAN+rVV10, 3 runs (12 atoms): 171 to 197 s each on 8 vCPUs (AMD EPYC).", "a film's r²SCAN+rVV10 relaxation in VASP, with steps from PET-MAD, 6 runs (48 atoms): 607 to 2,291 s each on 16 vCPUs (AMD EPYC, Intel Xeon).", "a film's single points in VASP, in r²SCAN+rVV10, r²SCAN, PBEsol and the LDA, with Bader's charges by critic2 (48 atoms): 622 s on 16 vCPUs (Intel Xeon).", "a film's one-shot HSE06 single point in VASP, after one in r²SCAN+rVV10 (48 atoms): 748 s on 16 vCPUs (AMD EPYC).", "a film's HSE06 single point in VASP, after one in r²SCAN+rVV10 (48 atoms): 6,086 s on 32 vCPUs (AMD EPYC).", "a crystal's single points in VASP, in r²SCAN+rVV10, r²SCAN, PBEsol and the LDA, with Bader's charges by critic2 (12 atoms): 174 s on 8 vCPUs (AMD EPYC).", "a crystal's HSE06 single point in VASP, after one in r²SCAN+rVV10 (12 atoms): 850 s on 32 vCPUs (AMD EPYC).", "a crystal's r²SCAN+rVV10 relaxation in VASP, with steps from PET-MAD, 2 runs (12 atoms): 330 to 446 s each on 8 vCPUs (Intel Xeon).", "a molecule's r²SCAN+rVV10 relaxation in VASP, and its single points in the other functionals, 2 runs (2 to 3 atoms): 457 to 496 s each on 16 vCPUs (AMD EPYC)."]}